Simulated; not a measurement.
{"series": "Rh in place of Au at the dislocations of Au", "what_changes": "the dislocation", "about": "These values are gathered from the members' own records, and the series may have further members that aren't given here. A pair of members is compared in the methods that have both. The methods disagree on it if two put it in opposite orders, each by more than any stated margin, and it's otherwise too close to tell if one is within that margin. Signs are counted likewise. A percentage is null where the mean size is within the margin. Agreement between methods doesn't show that they're right.", "quantities": [{"quantity": "the binding energy at the best place found, in eV (positive for attraction)", "methods_and_checks": ["Plane-wave PAW DFT, on periodic arrays of dislocations 1 to 4 nm apart. PBEsol relaxed the structures, or RPBE those of Fe, Co and Ni, and the other methods are single points. This kind of calculation narrowly missed its check against measurements. r²SCAN gave 9 of 13 bindings within a factor of 1.5 (median error 18%), while H in Al, N in Fe, O in Ta and Ag in Al were 36 to 70% too weak. Differences between like cases had 13 of 16 signs right, but a median error of 53%, where 50% was allowed. That covers only the hosts Al, Fe, Ni, Cu, Ag, Ta and W."], "members": [{"member": "1/2⟨110⟩ 60° dislocation", "PBEsol": 0.03, "r²SCAN": 0.03, "RPBE": 0.04}, {"member": "1/2⟨110⟩ edge dislocation", "note": "Its record lists doubts.", "PBEsol": 0.0, "r²SCAN": -0.01, "RPBE": -0.02}], "agreement": {"margin": 0.03, "all methods": {"on_each_member's_sign": {"agree": 0, "disagree": 0, "too_close_to_tell": 2}, "on_each_pair's_order": {"agree": 0, "disagree": 0, "too_close_to_tell": 1}}, "r²SCAN against PBEsol": {"on_each_member's_sign": {"agree": 0, "disagree": 0, "too_close_to_tell": 2}, "on_each_pair's_order": {"agree": 0, "disagree": 0, "too_close_to_tell": 1}, "mean_difference": -0.005, "mean_absolute_difference_as_percent_of_the_mean_size": null, "mean_absolute_difference_in_changes_between_members_as_percent_of_their_mean_size": null}, "RPBE against PBEsol": {"on_each_member's_sign": {"agree": 0, "disagree": 0, "too_close_to_tell": 2}, "on_each_pair's_order": {"agree": 0, "disagree": 0, "too_close_to_tell": 1}, "mean_difference": -0.005, "mean_absolute_difference_as_percent_of_the_mean_size": null, "mean_absolute_difference_in_changes_between_members_as_percent_of_their_mean_size": null}}}]}